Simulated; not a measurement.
{"formula": "TaVPt6", "space_group": "P4/mmm", "property": "orbital make-up of the electronic states", "method": {"name": "r²SCAN, with Löwdin's projections of the states", "program": "our DFT code", "known_error": "In our tests on 61 crystals, our DFT code and VASP agreed within 0.05 eV on a centre and 1 point on a share nine times in ten, but another choice of orbitals often changes a share by 10 to 60% of itself, and typically moves a centre by 0.1 eV, or by 0.3 for an early metal's d and 0.7 for a metal's p."}, "notes": ["Our DFT code projects the states on free atoms' orbitals, made orthogonal by Löwdin's method, and our own script averages over energy, so counts and shares are approximate.", "A shell's centre is the mean energy of the middle 80% of its filled states, over all its element's atoms, and its marks are the means around their 10% and 90% points. Its count includes its share of the bonds, so a formally empty shell has one too.", "Energies are from the Fermi level, and states are counted down to −12 eV, or −17 for Ta 5d and V 3d. A shell may have gaps between its marks, so its centre is a mean and needn't be a level. Weight in a distant band can pull a mark far out, and the centre too.", "Densities of states are of both spins, and are converged to about 5%, except beside narrow peaks and in dips. Those at the Fermi level are averaged over about 0.1 eV, so beside a steep edge they take in its tail.", "The rest of the states lies in shells that aren't named, such as most elements' outer s, or in no orbital, as between the atoms. Most metals' empty p shells aren't projected on, so their neighbours' counts and shares take in part of that weight.", "These states are calculated without spin–orbit coupling, which would split Pt 5d and Ta 5d.", "The remaining notes are on the crystal's structure and ground state.", "r²SCAN can give a metal moments that are too large, or that the real one lacks, and can choose the wrong order."], "structure": {"cell": {"a": 3.948, "c": 7.866}, "sites": [["Ta", "1a", 0, 0, 0], ["V", "1b", 0, 0, 0.5], ["Pt", "1c", 0.5, 0.5, 0], ["Pt", "1d", 0.5, 0.5, 0.5], ["Pt", "4i", 0, 0.5, 0.2477]], "relaxed_in": "r²SCAN", "starting_structure": "a calculated one from the Alexandria database"}, "values": {"filled_shells": {"Ta 5d": {"electrons_per_atom": 3.8, "centre_eV": -4.47, "lower_mark_eV": -7.2, "upper_mark_eV": -1.4}, "V 3d": {"electrons_per_atom": 3.7, "centre_eV": -2.16, "lower_mark_eV": -5.6, "upper_mark_eV": -0.4}, "Pt 5d": {"electrons_per_atom": 8.9, "centre_eV": -4.13, "lower_mark_eV": -6.6, "upper_mark_eV": -1.5}}, "states_at_the_fermi_level_per_eV_per_atom": 0.32, "mean_states_per_eV_per_atom_in_ranges_from_the_fermi_level": {"−1.5 to 0 eV": 0.61, "−0.3 to 0 eV": 0.37, "0 to 0.3 eV": 0.55, "0 to 1.5 eV": 0.94}, "shares_at_the_fermi_level_percent": {"Pt 5d": 42, "V 3d": 39, "Ta 5d": 10, "the rest": 9}, "states_at_the_fermi_level_per_eV_per_atom_of_its_element": {"Ta 5d": 0.25, "V 3d": 1.02, "Pt 5d": 0.18}}, "ground_state": {"method": "r²SCAN", "program": "our DFT code", "energy_above_hull_meV_per_atom": 27, "magnetic_order": "ferromagnetic"}, "notes_on_the_results": {"notes": ["Within 1.5 eV of the Fermi level the density of states, per eV and atom and averaged over about 0.1 eV, is highest (1.37) at +1.35 eV. Within 1.5 eV of the Fermi level it is lowest (0.29) at −0.05 eV."]}, "run_times": {"this_property": ["Our DFT code, r²SCAN single point with density of states (8 atoms, 405 k-points, 2,601-point k-mesh for the density of states, spin-polarised): 25 s on 16 vCPUs (AMD EPYC)."]}}